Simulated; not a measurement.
{"formula": "LaPtAuAl5", "space_group": "Imm2", "property": "electric field gradients and quadrupole couplings", "method": {"name": "r²SCAN", "program": "dft", "known_error": "These runs use's own PAW data, which differ from the ground state's."}, "notes": ["The gradients are for atoms at rest. Vzz is the tensor's principal value of largest size. A coupling is the size of eQVzz/h, for the isotope's tabulated quadrupole moment Q (Stone, IAEA, INDC(NDS)-0833, 2021). A site's number counts its element's sites in the structure's order.", "Spin–orbit coupling is left out, which can move the gradients at and beside Pt and Au. In our tests it moved some heavy elements' by next to nothing, and Bi's in Bi₂Se₃ by over half.", "At La, Pt, Al1, Al2 and Al3, a coarser mesh of k-points may change the gradient by up to a quarter, or by 0.04 × 10²¹ V/m² where it is small.", "We haven't compared a gradient at Pt with measurement, so the known error doesn't cover it."], "caution": "Some of these results are doubtful; see the notes after them.", "structure": {"cell": {"a": 4.16, "b": 7.314, "c": 9.961}, "sites": [["La", "2a", 0, 0, 0], ["Pt", "2b", 0, 0.5, 0.2433], ["Au", "2b", 0, 0.5, 0.7557], ["Al", "2b", 0, 0.5, 0.0027], ["Al", "4d", 0, 0.1827, 0.6521], ["Al", "4d", 0, 0.1928, 0.3558]], "relaxed_in": "r²SCAN", "starting_structure": "a calculated one from the Open Quantum Materials Database"}, "values": {"sites": {"La": {"Vzz_1e21_V_per_m2": 14.6, "asymmetry": 0.05, "isotope": "139La", "quadrupole_coupling_size_MHz": 72.7, "highest_NQR_line_MHz": 15.6}, "Pt": {"Vzz_1e21_V_per_m2": 4.16, "asymmetry": 0.7}, "Au": {"Vzz_1e21_V_per_m2": -2.81, "asymmetry": 0.18, "Vzz_axis": "along c (towards a neighbouring Al)", "isotope": "197Au", "quadrupole_coupling_size_MHz": 37.2, "highest_NQR_line_MHz": 18.7}, "Al1": {"Vzz_1e21_V_per_m2": -4.21, "asymmetry": 0.09, "isotope": "27Al", "quadrupole_coupling_size_MHz": 14.9, "highest_NQR_line_MHz": 4.46}, "Al2": {"Vzz_1e21_V_per_m2": -1.6, "asymmetry": 0.93, "isotope": "27Al", "quadrupole_coupling_size_MHz": 5.65, "highest_NQR_line_MHz": 1.51}, "Al3": {"Vzz_1e21_V_per_m2": -1.96, "asymmetry": 0.14, "isotope": "27Al", "quadrupole_coupling_size_MHz": 6.96, "highest_NQR_line_MHz": 2.08}}}, "ground_state": {"method": "r²SCAN", "program": "dft", "energy_above_hull_meV_per_atom": 50, "magnetic_order": "none"}, "notes_on_the_results": {"notes": ["At Au, a coarser mesh of k-points changes the gradient by 8%.", "By Löwdin's projections in the DFT code, Au's d orbitals hold 9.51 electrons, and dxy + dx²−y² − (dxz + dyz)/2 − dz² is +0.01, with z along the axis of Vzz. These counts move charge from anions to cations, so they compare only between sites with like neighbours, and to about 0.03 electron. A positive imbalance makes Vzz more positive, but uneven p orbitals, which aren't counted, often outweigh it.", "The gradient at Pt is what is left of large parts that cancel.", "The gradient at Au is less sure than the known error says. Those of linear gold(I) were 11 to 38% too small, and those of square-planar gold(III) up to 1.9 mm/s off, most of all where the measured one is near zero.", "Where the asymmetry is near 1, Vzz's sign and axis say little."]}, "run_times": {"this_property": ["r²SCAN single point with electric field gradients (8 atoms, 2,880 k-points): 5.3 min on 4 vCPUs (Intel Xeon).", "r²SCAN single point with electric field gradients on a coarser k-mesh as a check (8 atoms, 1,215 k-points): 34 s on 4 vCPUs (Intel Xeon).", "r²SCAN single point (8 atoms, 576 k-points): 30 s on 4 vCPUs (AMD EPYC).", "Together these used 25 vCPU-minutes."]}}